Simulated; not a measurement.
{"material": "NbIr on 6H-SiC(0001)", "family": "contacts to silicon carbide", "design": {"semiconductor": "6H-SiC", "face": "(0001)", "contact": "NbIr"}, "name": "NbIr on 6H-SiC(0001)", "semiconductor": "6H-SiC", "semiconductor_face": "(0001)", "contact": "NbIr", "contact_structure": "relaxed from COD 2310164", "contact_space_group": "P4/mmm", "spin": "none, so any magnetic order is left out", "terminating_element": null, "segregated_element": null, "method": "Periodic cells of alternating semiconductor and contact, each with two interfaces and its own orientation of the contact, which takes the strain. The learned potential PET-MAD chose each cell's endings and arrangement. Our DFT code then relaxed all but the semiconductor's middle in r²SCAN (with that build's own PAW datasets, at 570 eV). That build's own runs of the bulk crystals set its energies and levels against tables of the crystals' lattices, energies of formation and HSE06 band edges. Those tables and the comparison with measurements were made beforehand, with older builds of our DFT code. The potential searched the cell twice, on slabs with 6 and with 12 Å of the contact, and the first structure was kept unless the second was over 0.02 J/m² lower by that potential. A barrier joins r²SCAN's Fermi level to the bulk's HSE06 band edges through the electrostatic potential in that middle, with spin–orbit coupling in the valence edge. It is the named face's, and the interface energy is the mean of that face's and the opposite one's. The interface energy is against the bulk semiconductor and the strained contact, whose strain energy is the learned potential's, at the chemical potentials given, which are in the middle of any range that is left free, and against the pure element for any added atoms. That with no reservoir has each cell at the potentials that favour it least, of those that the two crystals allow. A relaxation has settled once its forces are under 0.12 eV/Å and the next step promises under 0.03 eV, or once they are under 0.35 eV/Å and two steps have gained under 0.03 eV.", "check_against_measurements": {"summary": "This method failed its comparison with measurements on such contacts. Against 8 published barriers of cleanly laid or reacted contacts on bare 6H-SiC, it was 0.39 eV off (root mean square), and 0.18 eV too high on average. Seven more, on oxygen-covered 3C-SiC, were 0.71 eV too low. Over all 15, the difference between two contacts was 0.51 eV off, which is worse than the 0.41 eV of predicting none, and had the right sign in only 12 of 23 pairs that differ by 0.2 eV or more. Most compounds, and interface energies, are unchecked. The calculated gaps are 0.11 to 0.14 eV under the measured ones in Hara's thesis (Kyoto University). So these values are this method's, and aren't known to be a real contact's.", "properties": {}}, "notes": ["on this polar face the barrier is rough, as the potential's slope in the semiconductor's middle is followed in a straight line to the face", "every interface is clean and at 0 K; the search lets the outer 3 to 4 Å of each crystal mix, which for a reactive metal can take up most or all of the contact, as that may be only 11 Å thick", "the search is short and can miss the lowest arrangement, and the barriers have no image lowering or band bending", "the k-mesh is shifted to leave out the zone's centre, so states at a band's very edge aren't sampled; a negative barrier means that the Fermi level lies in the band, and its size is rough", "VASP supplied the band edges' small steps from the k-mesh to the true extrema, and the spin–orbit shift", "the search could add or remove outer atoms, so the element that meets the contact needn't be the one that usually ends this face"], "caution": "Some of these results are doubtful; see the notes after them.", "electron_barrier_eV": 0.91, "hole_barrier_eV": 2.0, "hse06_band_gap_eV": 2.91, "interface_energy_J_per_m2": 0.18, "interface_energy_with_no_reservoir_J_per_m2": 1.14, "values_are": "means over the cells", "cells_without_a_result": 0, "barrier_standard_error_eV": 0.27, "barrier_standard_error_is": "from the 0.27 eV by which such a contact's cells usually scatter", "chemical_potentials_against_the_elements_eV": {"Si": -0.36, "C": -0.36, "Nb": -0.59, "Ir": -0.59}, "cells": [{"contact_face": "(101)", "contact_strains_percent": [-4.1, -6.9], "area_angstrom2": 24.6, "formula": "C24Ir12Nb10Si29", "electron_barrier_eV": 0.91, "hole_barrier_eV": 2.0, "interface_energy_J_per_m2": 0.18, "rough_electron_barrier_at_the_opposite_face_eV": 0.71, "k_mesh": [6, 6, 1], "largest_force_eV_per_angstrom": 0.127, "relaxation_settled": true, "thickest_mixed_layer_angstrom": 1.6, "contact_atoms": 22, "contact_atoms_over_3.6_angstrom_from_the_semiconductors": 8, "structure_from_the_learned_potential": {"lattice_angstrom": [[-0.0, 5.329, 0.0], [-4.615, -2.664, 0.0], [0.647, 0.308, 37.144]], "species": ["Ir", "Ir", "Nb", "Nb", "Si", "Nb", "Ir", "Ir", "Si", "Si", "Si", "C", "C", "C", "Si", "Si", "Si", "C", "C", "C", "Si", "Si", "Si", "C", "C", "C", "Si", "Si", "Si", "C", "C", "C", "Si", "Si", "Si", "C", "C", "C", "Si", "Si", "Si", "C", "C", "C", "Si", "Si", "Si", "C", "C", "C", "Si", "Si", "Si", "C", "C", "C", "Si", "Si", "Si", "Nb", "Si", "Ir", "Ir", "Ir", "Ir", "Nb", "Nb", "Nb", "Nb", "Ir", "Ir", "Nb", "Nb", "Ir", "Ir"], "cartesian_positions_angstrom": [[-2.63, 1.99, -15.135], [-0.326, 3.324, -14.616], [-0.017, 0.737, -13.766], [-2.439, -0.397, -13.786], [-2.135, 2.321, -12.905], [-4.56, 0.922, -11.744], [-3.225, -1.574, -11.255], [-1.439, 0.661, -11.255], [-2.981, 1.833, -9.812], [-0.177, 1.961, -9.704], [-1.472, 4.2, -9.699], [-3.073, 1.79, -7.91], [-0.02, 1.771, -7.859], [-1.52, 4.421, -7.842], [-4.607, -2.667, -7.218], [-3.079, -0.0, -7.286], [-1.545, 2.651, -7.187], [-3.067, -0.018, -5.409], [0.002, -0.02, -5.324], [-1.536, 2.647, -5.321], [0.016, 1.77, -4.723], [-1.548, 4.421, -4.717], [-3.067, 1.745, -4.721], [-0.0, 1.776, -2.831], [-1.538, 4.441, -2.831], [-3.077, 1.776, -2.831], [-1.538, 0.888, -2.204], [-3.077, -1.776, -2.204], [-0.0, 3.553, -2.204], [-1.538, 0.888, -0.317], [-3.077, -1.776, -0.317], [-0.0, 3.553, -0.317], [-3.077, -0.0, 0.314], [0.0, 0.0, 0.314], [-1.538, 2.664, 0.314], [-3.077, -0.0, 2.206], [0.0, 0.0, 2.206], [-1.538, 2.664, 2.206], [-1.538, 0.888, 2.831], [-3.077, -1.776, 2.831], [-0.0, 3.553, 2.831], [-1.53, 0.86, 4.732], [-3.08, -1.789, 4.735], [0.007, 3.537, 4.735], [-0.009, 1.765, 5.353], [-1.536, 4.408, 5.354], [-3.059, 1.763, 5.356], [-0.012, 1.805, 7.249], [-1.548, 4.437, 7.261], [-3.064, 1.788, 7.269], [-3.079, 0.007, 7.858], [-4.622, -2.648, 7.837], [-1.534, 2.678, 7.948], [-4.636, -2.646, 9.702], [-3.051, 0.005, 9.715], [-1.524, 2.673, 9.934], [-3.155, 1.748, 10.362], [-1.532, -0.752, 10.5], [-4.483, -0.946, 10.49], [-1.622, 2.604, 12.336], [-3.889, 1.318, 12.73], [-1.508, -0.113, 12.904], [-3.928, -1.247, 12.901], [-2.731, 1.972, 14.7], [-0.437, 3.29, 14.785], [-0.373, 0.685, 15.412], [-2.66, -0.676, 15.408], [-4.134, 1.185, 17.298], [-1.818, 2.523, 17.328], [-4.066, -1.4, 17.995], [-1.73, -0.126, 17.95], [-2.932, -0.674, 20.513], [-0.533, 0.499, 20.454], [-2.934, 1.898, 19.62], [-0.65, 3.253, 19.814]]}, "structure_relaxed_in_r2scan": {"lattice_angstrom": [[0.0, 5.329, 0.0], [-4.615, -2.664, 0.0], [0.509, 0.273, 37.047]], "species": ["Ir", "Ir", "Nb", "Nb", "Si", "Nb", "Ir", "Ir", "Si", "Si", "Si", "C", "C", "C", "Si", "Si", "Si", "C", "C", "C", "Si", "Si", "Si", "C", "C", "C", "Si", "Si", "Si", "C", "C", "C", "Si", "Si", "Si", "C", "C", "C", "Si", "Si", "Si", "C", "C", "C", "Si", "Si", "Si", "C", "C", "C", "Si", "Si", "Si", "C", "C", "C", "Si", "Si", "Si", "Nb", "Si", "Ir", "Ir", "Ir", "Ir", "Nb", "Nb", "Nb", "Nb", "Ir", "Ir", "Nb", "Nb", "Ir", "Ir"], "cartesian_positions_angstrom": [[-2.635, 1.947, -15.079], [-0.386, 3.35, -14.54], [-0.026, 0.676, -13.752], [-2.493, -0.368, -13.716], [-2.073, 2.348, -12.865], [-4.496, 0.958, -11.684], [-3.232, -1.556, -11.266], [-1.408, 0.639, -11.258], [-2.952, 1.841, -9.809], [-0.194, 1.956, -9.709], [-1.492, 4.18, -9.708], [-3.068, 1.781, -7.895], [-0.017, 1.786, -7.854], [-1.541, 4.421, -7.854], [-4.612, -2.669, -7.262], [-3.079, 0.005, -7.259], [-1.55, 2.657, -7.198], [-3.077, 0.002, -5.357], [0.001, -0.001, -5.358], [-1.543, 2.662, -5.323], [0.002, 1.774, -4.72], [-1.539, 4.444, -4.72], [-3.082, 1.773, -4.716], [0.0, 1.776, -2.831], [-1.538, 4.441, -2.831], [-3.077, 1.776, -2.831], [-1.538, 0.888, -2.204], [-3.077, -1.776, -2.204], [0.0, 3.553, -2.204], [-1.538, 0.888, -0.317], [-3.077, -1.776, -0.317], [0.0, 3.553, -0.317], [-3.077, 0.0, 0.314], [0.0, 0.0, 0.314], [-1.538, 2.664, 0.314], [-3.077, 0.0, 2.206], [0.0, 0.0, 2.206], [-1.538, 2.664, 2.206], [-1.538, 0.888, 2.831], [-3.077, -1.776, 2.831], [0.0, 3.553, 2.831], [-1.535, 0.887, 4.718], [-3.076, -1.772, 4.718], [0.007, 3.557, 4.718], [-0.004, 1.783, 5.346], [-1.534, 4.434, 5.346], [-3.064, 1.784, 5.346], [-0.004, 1.788, 7.235], [-1.531, 4.433, 7.235], [-3.056, 1.789, 7.235], [-3.07, 0.002, 7.837], [-4.61, -2.658, 7.837], [-1.525, 2.673, 7.925], [-4.601, -2.654, 9.688], [-3.063, 0.007, 9.689], [-1.508, 2.683, 9.927], [-3.142, 1.738, 10.334], [-1.527, -0.717, 10.472], [-4.461, -0.964, 10.477], [-1.655, 2.597, 12.306], [-3.911, 1.3, 12.704], [-1.452, -0.15, 12.832], [-3.936, -1.174, 12.85], [-2.76, 1.979, 14.642], [-0.47, 3.295, 14.769], [-0.302, 0.691, 15.446], [-2.64, -0.588, 15.433], [-4.255, 1.1, 17.254], [-1.946, 2.444, 17.223], [-4.159, -1.437, 17.967], [-1.8, -0.206, 17.949], [-3.036, -0.72, 20.478], [-0.601, 0.402, 20.423], [-2.986, 1.852, 19.536], [-0.716, 3.151, 19.879]]}}], "notes_on_the_results": {"notes": ["in its cell the two crystals have mixed, so the interface isn't abrupt: the barrier there is that of the mixed layer found, and not of the contact's own crystal and face, and the interface energy includes the heat of that reaction, as far as this thin cell and short search let it go", "the search could add or remove atoms at the chemical potentials given, as if from a reservoir, and the interface energy includes what that gained; had the two crystals been their only source, with pure elements left over, the same cells would give 1.14 J/m², or less if those elements reacted in turn", "in cell 1 the thin contact has sheared, changed its structure or lost its order, as most atoms in its middle have left its crystal's sites, and the interface energy includes what that gained"]}, "run_times": ["structure search with the learned potential PET-MAD, 4 runs (74 to 197 atoms): 326 to 1,486 s each on 16 vCPUs (AMD EPYC).", "structure search with the learned potential PET-MAD (75 atoms): 516 s on 16 vCPUs (AMD EPYC).", "r²SCAN relaxation of a contact's cell in our DFT code (75 atoms): 105 s on 16 vCPUs (AMD EPYC).", "r²SCAN single point of a contact's cell in our DFT code (75 atoms): 50 s on 16 vCPUs (AMD EPYC).", "r²SCAN single point of the bulk semiconductor in our DFT code (12 atoms): 9 s on 16 vCPUs (Intel Xeon).", "r²SCAN single points of the bulk references in our DFT code, 4 runs (1 to 12 atoms): 5 to 6 s each on 8 vCPUs (AMD EPYC, Intel Xeon).", "r²SCAN single points of the bulk references in our DFT code, 2 runs (1 to 2 atoms): 3 to 5 s each on 16 vCPUs (AMD EPYC)."]}